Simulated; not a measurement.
{"formula": "KLiNpCl6", "space_group": "P-31c", "property": "band gap", "method": {"name": "HSE06, without phonons or spin–orbit coupling", "program": "dft", "known_error": "We have no test on such magnets, and in our tests on four magnetic dioxides of actinides HSE06 missed the measured gap by 0.3 eV on average."}, "notes": ["The least direct gap is taken within one spin.", "Spin–orbit coupling, which is left out, splits a partly filled f shell, and may change this gap markedly.", "The remaining notes are on the crystal's structure and ground state.", "A partly filled 5f shell has several states in r²SCAN, and a calculation can end in one that is up to 0.1 eV per atom above the lowest, with another gap and another ranking of the magnetic orders.", "The ground state's moments on neptunium are the spins alone, without the orbital moments that spin–orbit coupling brings. The real moments on neptunium, and their order, may be quite different, or they may vanish.", "r²SCAN puts the filled 5f levels of neptunium too high and the empty ones too low, so the real gap may be much wider than r²SCAN's, as it was by 1.5 to 2 eV in our tests of three dioxides.", "r²SCAN+rVV10 can choose the wrong magnetic order, or give one to a crystal that really has none."], "caution": "The crystal's structure or ground state is in some doubt; see the notes after the results.", "structure": {"cell": {"a": 6.684, "c": 13.372}, "sites": [["K", "2b", 0, 0, 0], ["Li", "2c", "1/3", "2/3", 0.25], ["Np", "2d", "2/3", "1/3", 0.25], ["Cl", "12i", -0.0047, 0.364, 0.6393]], "relaxed_in": "r²SCAN+rVV10", "starting_structure": "a calculated one from the Alexandria database"}, "values": {"band_gap_eV": 3.69, "gap_type": "indirect, but nearly direct", "valence_top_at": "Γ", "conduction_bottom_at": "M", "least_direct_gap_eV": 3.7, "least_direct_gap_at": "Γ", "band_gap_with_spin_orbit_eV": null}, "ground_state": {"method": "r²SCAN+rVV10", "program": "dft", "energy_above_hull_meV_per_atom": 4, "band_gap_eV": 1.86, "band_gap_with_spin_orbit_eV": 1.61, "magnetic_order": "ferromagnetic", "kind_of_order_is_decided_in_this_method": false}, "notes_on_the_results": {"notes": ["Both edges belong to the majority spin.", "HSE06 with spin–orbit coupling isn't set up here for magnets. The change that the coupling makes in r²SCAN+rVV10 would leave a gap of 3.44 eV, but what it does to this partly filled shell there needn't hold in HSE06.", "The remaining notes are on the crystal's structure and ground state.", "The magnetic order is undecided, since the lowest states are too close to rank with confidence."]}, "run_times": {"this_property": ["HSE06 single point with band energies (18 atoms, 18 k-points, bands at 2 k-points, spin-polarised): 95 s on 16 vCPUs (AMD EPYC).", "HSE06 single point with band energies (18 atoms, 18 k-points, bands at 2 k-points, spin-polarised): 2.5 min on 32 vCPUs (Intel Xeon).", "PBEsol+U single point, 7 runs (18 atoms, 12 k-points, spin-polarised): 16 s to 4.9 min each on 4 vCPUs (Intel Xeon), summing to 20 min.", "PBEsol+U search for the lowest filling of the orbitals (18 atoms, 12 k-points, spin-polarised, light settings): 9.0 min on 4 vCPUs (Intel Xeon).", "Together these used 3.7 vCPU-hours."]}}